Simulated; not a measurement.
{"formula": "Rb2LiGaSb2", "space_group": "Ibam", "property": "orbital make-up of the electronic states", "method": {"name": "r²SCAN+rVV10, with Löwdin's projections of the states", "program": "our DFT code", "known_error": "In our tests on 61 crystals, our DFT code and VASP agreed within 0.05 eV on a centre and 1 point on a share nine times in ten, but another choice of orbitals often changes a share by 10 to 60% of itself, and typically moves a centre by 0.1 eV, or by 0.3 for an early metal's d and 0.7 for a metal's p."}, "notes": ["Our DFT code projects the states on free atoms' orbitals, made orthogonal by Löwdin's method, and our own script averages over energy, so counts and shares are approximate.", "A shell's centre is the mean energy of the middle 80% of its filled states, over all its element's atoms, and its marks are the means around their 10% and 90% points. Its count includes its share of the bonds, so a formally empty shell has one too.", "Energies are from the valence-band top, and states are counted down to −17 eV. A shell may have gaps between its marks, so its centre is a mean and needn't be a level. Weight in a distant band can pull a mark far out, and the centre too.", "The shares of the highest filled and the lowest empty state are means over any states that are degenerate with them. Those within 0.3 eV can differ, since a flatter band nearby can outweigh that state.", "The rest of the states lies in shells that aren't named, such as most elements' outer s, or in no orbital, as between the atoms. Most metals' empty p shells aren't projected on, so their neighbours' counts and shares take in part of that weight.", "These states are calculated without spin–orbit coupling, which would split Rb 4p and Sb 5p.", "The remaining notes are on the crystal's structure and ground state.", "Without spin–orbit coupling, a narrow gap in r²SCAN+rVV10 of a compound of Sb, Te, Hg or Tl can be too wide as well as too narrow.", "With spin–orbit coupling a gap in r²SCAN+rVV10 is usually too narrow, so it needn't be nearer the real one than the gap without."], "values": {"filled_shells": {"Rb 4p": {"electrons_per_atom": 6.0, "centre_eV": -12.12, "lower_mark_eV": -12.3, "upper_mark_eV": -12.0}, "Ga 4s": {"electrons_per_atom": 1.2, "centre_eV": -6.4, "lower_mark_eV": -10.0, "upper_mark_eV": -4.6}, "Ga 4p": {"electrons_per_atom": 2.0, "centre_eV": null, "lower_mark_eV": null, "upper_mark_eV": -1.3}, "Sb 5s": {"electrons_per_atom": 1.6, "centre_eV": -8.49, "lower_mark_eV": -9.9, "upper_mark_eV": -4.9}, "Sb 5p": {"electrons_per_atom": 4.2, "centre_eV": -1.59, "lower_mark_eV": -4.2, "upper_mark_eV": -0.4}}, "shares_within_0.3_eV_of_the_valence_band_top_percent": {"Sb 5p": 93, "Ga 4p": 1, "the rest": 5}, "shares_within_0.3_eV_of_the_conduction_band_bottom_percent": {"Sb 5p": 37, "Ga 4s": 31, "Ga 4p": 4, "Sb 5s": 2, "the rest": 27}, "shares_of_the_highest_filled_state_percent": {"Sb 5p": 96, "the rest": 4}, "shares_of_the_lowest_empty_state_percent": {"Sb 5p": 36, "Ga 4s": 29, "the rest": 35}}, "structure": {"cell": {"a": 6.837, "b": 16.216, "c": 6.882}, "sites": [["Rb", "8j", 0.2354, 0.1696, 0], ["Li", "4a", 0, 0, 0.25], ["Ga", "4b", 0.5, 0, 0.25], ["Sb", "8j", 0.2253, 0.409, 0]], "relaxed_in": "r²SCAN+rVV10", "starting_structure": "a calculated one from the Alexandria database"}, "ground_state": {"method": "r²SCAN+rVV10", "program": "our DFT code", "energy_above_hull_meV_per_atom": 0, "magnetic_order": "none"}, "notes_on_the_results": {"notes": ["Part of Ga 4p lies far down, among the s bands, which pull its lower mark down to −9.1 eV, and can pull its centre too, which comes out at −3.91 eV, so neither is given as a value.", "The highest energy at which Rb 4p holds most of the states is −11.98 eV, and the next band begins 1.70 eV above that."]}, "run_times": {"this_property": ["Our DFT code, r²SCAN+rVV10 single point with density of states (12 atoms, 5×5×5 k-mesh, 9×9×9 k-mesh for the density of states): 49 s on 16 vCPUs (Intel Xeon)."]}}